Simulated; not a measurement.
{"formula": "Ag2CuAsO4", "space_group": "P1", "property": "point defect", "of": {"defect": "Mo on As's site"}, "method": {"name": "r²SCAN supercell at one k-point, searched from several starting structures in PBEsol, relaxed in VASP, given its energies by single points in our DFT code, corrected for its size, and set against HSE06's band edges", "program": "VASP 6.6.1 for the supercells' structures, with our DFT code for their energies, our DFT code for the band edges and the permittivity, and pydefect 0.10.1 for the correction", "known_error": "Twenty donors' levels were 0.15 eV from measured ones on average, but the seven deeper than 0.1 eV were 0.4 off and the worst 1.4; formation energies were 0.5 eV off for Schottky and Frenkel pairs, nearly all in halides, and a like calculation of neutral oxygen vacancies was 0.8 eV off. All those tests but the oxygen vacancies' had VASP's energies for the supercells, and not our DFT code's. The cells weren't relaxed again in our DFT code, which would usually change the energies only slightly."}, "notes": ["Charges from +1 to −1 were calculated, in a supercell of 64 atoms whose images lie 10.1 Å apart. There, at one mean-value k-point, away from Γ, VASP relaxed ten defect structures with PBEsol, and then, with r²SCAN, the best at each charge that the defect held. A relaxation stops, often at its first step in the second functional, once it is predicted to gain under 4 meV more in the first or 8 meV in the second, and that gain is counted. One that runs out of steps may have up to 50 meV left. The size correction (after Kumagai and Oba) uses a static permittivity of 10.7 to 12.7 by axis.", "Only the nearest neighbours are listed, so longer bonds may be left out.", "The remaining notes are on the crystal's structure and ground state.", "r²SCAN binds monovalent Cu in oxides too weakly against divalent Cu and the metal, by about 0.1 eV for each Cu atom in our test against measurement. So it makes Cu₂O unstable against CuO and Cu, though the real one is stable.", "r²SCAN puts Cu's and Ag's filled d levels too high, so such a compound's gap is typically 0.8 to 1.5 eV too narrow, and can close."], "caution": "Some of these results are doubtful; see the notes after them.", "values": {"host_band_gap_eV": 1.1, "stable_charges": [1, 0], "further_charges_may_be_stable": true, "transition_levels": [{"charges": "+1/0", "above_valence_band_eV": 0.99, "below_conduction_band_eV": 0.11, "kind": "shallow donor"}], "formation_energy_with_fermi_level_at_valence_band_top_eV": {"+1": -0.1, "0": 0.89}, "formation_energy_with_fermi_level_in_mid_gap_eV": 0.45, "growth_for_these_energies": {"favours_the_defect": "most", "chemical_potentials_from_elements_at_0_K_eV": {"Mo": -5.0, "As": -1.66}, "in_equilibrium_with": ["the phases into which the crystal would decompose, in its place", "elemental Ag", "O₂ gas at 1000 K and 1 bar", "solid Ag₃AsO₄ (structure by analogy)", "solid Ag₃Mo₃O₉(AsO₄) from the Materials Project"]}}, "structure": {"cell": {"a": 4.998, "b": 5.058, "c": 5.294, "alpha": 63.7, "beta": 64.95, "gamma": 85.22}, "sites": [["Ag", "1a", 0, 0, 0], ["Ag", "1a", 0.1661, 0.7502, 0.5344], ["Cu", "1a", 0.3814, 0.6061, 0.9755], ["As", "1a", 0.7407, 0.3126, 0.4837], ["O", "1a", 0.0924, 0.2628, 0.2618], ["O", "1a", 0.5272, 0.9908, 0.6308], ["O", "1a", 0.6147, 0.5976, 0.2576], ["O", "1a", 0.753, 0.3794, 0.7667]], "relaxed_in": "r²SCAN", "starting_structure": "a calculated one from the Alexandria database"}, "ground_state": {"method": "r²SCAN", "program": "our DFT code", "energy_above_hull_meV_per_atom": 71, "magnetic_order": "none"}, "notes_on_the_results": {"notes": ["Aligned by the mean electrostatic potential, HSE06's valence-band top lies 0.74 eV below r²SCAN's, and its conduction-band bottom 0.04 eV above r²SCAN's, whose gap is 0.31 eV with the supercell's settings. Unless it is said below, a deep level stays put while those edges move, so its depth changes by that edge's shift.", "The formation energies and levels are from single points in our DFT code with r²SCAN, at the same k-point, on the structures that VASP relaxed: the perfect cell's and the defect's at a charge of +1. The elements' energies are our DFT code's too, as the chemical potentials are. The structures, the spins, the orbitals that decide which states count and the band masses are VASP's. So are r²SCAN's own gap and band edges above.", "The level (+1/0) is shallow: no deeper state of its electron was found by a search that began in PBEsol, and a hydrogen-like model with a calculated band mass of 1.1 free-electron masses binds it by roughly 0.11 eV.", "At a charge of +1, it has 4 O at 1.78 to 1.82 Å, where As had 4 O at 1.69 to 1.72 Å.", "These energies put the crystal 71 meV per atom above its competing phases of other formulas, so it is taken as level with them, which narrows the chemical potentials' range or fixes them.", "Where Mo has a partly filled d or f shell, its levels are less sure, since r²SCAN misplaces such a shell. At a charge of −1 the extra electrons spread widely from each of the search's usual starting structures that settled in PBEsol, whose conduction band lies too low. So four distorted starting structures were relaxed again at a k-point where that band lies 0.56 eV higher. The lowest structure that kept those electrons localised wasn't the best at that charge back at the usual k-point. A DX centre isn't ruled out.", "O₂ is taken as no richer than at 1000 K and 1 bar, and all else is at 0 K. With the Fermi level less than 0.10 eV above the valence-band top its energy is below zero, so it would form until it had pushed the Fermi level back. No growth is in equilibrium with so unstable a crystal. Its own atoms' chemical potentials are on average 0.07 eV higher than those that are used, and one element's may be many times that, which would shift the formation energies, but not the levels."]}, "run_times": {"this_property": ["Our DFT code, r²SCAN single point, 3 runs: from 7 s (8 atoms, 100 k-points) to 70 s (64 atoms, 1 k-point, charged cell) on 4 vCPUs (Intel Xeon), summing to 2.4 min.", "Our DFT code, HSE06 single point with band energies (8 atoms, 150 k-points, bands at 2 k-points): 2.1 min on 16 vCPUs (AMD EPYC).", "Our DFT code, r²SCAN single point with band energies (8 atoms, 180 k-points, bands at 4 k-points): 24 s on 4 vCPUs (Intel Xeon 6975P-C).", "Our DFT code, r²SCAN DFPT Γ-point phonons, permittivity and Born charges with their ground state (8 atoms, 216 k-points, further k-points of its own for the field's response): 1.9 min on 16 vCPUs (AMD EPYC).", "pydefect, finite-size charge corrections, 10 runs: 2 to 3 s each on 4 vCPUs, summing to 22 s.", "Its runs, timed or not, include those on the perfect crystal, and any on an element, but not those behind its hull of competing phases."]}}